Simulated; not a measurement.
{"formula": "Zn2P2S7", "space_group": "C2", "property": "band gap under pressure", "method": {"name": "r²SCAN, from cells of slightly less and more volume with the shape and atoms relaxed, at 0 K", "program": "dft", "known_error": "In our tests of r²SCAN on nine mostly stiff crystals without moments, the gap's dE/d ln V was on average 1.0 eV from the measured one and its dE/dP 7 meV per GPa, though a soft crystal's error per GPa can be many times that."}, "notes": ["The remaining notes are on the crystal's structure and ground state.", "The gap in r²SCAN is typically 20 to 30% too narrow, by our tests."], "structure": {"cell": {"a": 10.647, "b": 5.617, "c": 8.294, "beta": 105.78}, "sites": [["Zn", "4c", 0.2048, 0, 0.6484], ["P", "4c", 0.0771, 0.9723, 0.2096], ["S", "2a", 0, 0.204, 0], ["S", "4c", 0.0525, 0.7617, 0.7252], ["S", "4c", 0.1356, 0.2301, 0.3968], ["S", "4c", 0.2201, 0.789, 0.1506]], "relaxed_in": "r²SCAN", "starting_structure": "a calculated one from the Open Quantum Materials Database"}, "values": {"gap_slope_with_pressure_meV_per_GPa": -66.0, "gap_slope_with_log_volume_eV": 1.91, "least_direct_gap_slope_with_log_volume_eV": 2.37, "hydrostatic_bulk_modulus_GPa": 28.9}, "ground_state": {"method": "r²SCAN", "program": "dft", "energy_above_hull_meV_per_atom": 9, "band_gap_eV": 2.66, "magnetic_order": "none"}, "notes_on_the_results": {"notes": ["With 2% less and more volume (steps of 0.02 in ln V), and the shape and atoms relaxed, the pressure changes by +0.61 and −0.55 GPa, which is a bulk modulus of 28.9 GPa. Each 1% of volume changes a by 0.16%, b by 0.53% and c by 0.43%, and the angles too.", "The r²SCAN gap changes by −37 meV when squeezed and by +39 meV when stretched, so dE/d ln V is 1.91 eV and dE/dP is −66.0 meV per GPa.", "The least direct gap changes by −46 meV when squeezed and by +49 meV when stretched, so its dE/d ln V is 2.37 eV and its dE/dP is −82.0 meV per GPa."]}, "run_times": {"this_property": ["r²SCAN relaxation in a fixed cell, 9 runs (11 atoms, 192 k-points): from 16 s to 30 s (both of those: 5 steps) on 16 vCPUs (AMD EPYC), summing to 3.5 min.", "r²SCAN single point with band energies, 3 runs (11 atoms, 48 k-points): from 16 s to 20 s (both of those: bands at 59 k-points) on 4 vCPUs (AMD EPYC), summing to 53 s.", "Together these used 60 vCPU-minutes."]}}